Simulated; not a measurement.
{"formula": "FeV3(PO4)6", "space_group": "R3", "property": "band gap", "method": {"name": "HSE06, without phonons or spin–orbit coupling", "program": "dft", "known_error": "In our tests on 44 magnetic insulators of 3d metals, HSE06 missed the measured gap, mostly an edge of absorption, by 0.7 eV on average, and was usually too wide."}, "notes": ["The least direct gap is taken within one spin.", "HSE06's band edges were sought on its k-mesh, at points where the ground state's bands lie at or near their edges, and where its own levels pointed to a narrower gap. So a place that symmetry doesn't fix is usually taken from those bands, and is only rough.", "Coordinates of k are in the reciprocal axes of the conventional cell.", "The remaining notes are on the crystal's structure and ground state.", "r²SCAN+U can choose the wrong magnetic order, or give one to a crystal that really has none."], "caution": "The crystal's structure or ground state is in some doubt; see the notes after the results.", "structure": {"cell": {"a": 8.319, "c": 21.495}, "sites": [["Fe", "3a", 0, 0, 0.0007], ["V", "3a", 0, 0, 0.2222], ["V", "3a", 0, 0, 0.4995], ["V", "3a", 0, 0, 0.7186], ["P", "9b", 0.0499, 0.3868, 0.7762], ["P", "9b", 0.0594, 0.6726, 0.2771], ["O", "9b", -0.0186, 0.8115, 0.5503], ["O", "9b", 0.0638, 0.209, 0.7649], ["O", "9b", 0.07, 0.2199, 0.0554], ["O", "9b", 0.0043, 0.8246, 0.2707], ["O", "9b", 0.1419, 0.4927, 0.1194], ["O", "9b", 0.1828, 0.7419, 0.6169], ["O", "9b", 0.1561, 0.4745, 0.8365], ["O", "9b", 0.1937, 0.7334, 0.3327]], "relaxed_in": "r²SCAN+U (U = 2.5 eV on Fe and 1 eV on V)", "starting_structure": "a calculated one from the Materials Project"}, "values": {"band_gap_eV": 2.47, "gap_type": "indirect, but nearly direct", "valence_top_at": "near k = (0, 0, 0.72)", "conduction_bottom_at": "zone-boundary point k = (0, 0, 1.5)", "least_direct_gap_eV": 2.5, "least_direct_gap_at": "near k = (0.27, −0.18, 0.62)", "sizes_of_the_largest_moments_within_atomic_spheres_μB": {"Fe": 4.13}}, "ground_state": {"method": "r²SCAN+U", "program": "dft", "energy_above_hull_meV_per_atom": 38, "band_gap_eV": 1.53, "magnetic_order": "ferromagnetic", "kind_of_order_is_decided_in_this_method": false}, "notes_on_the_results": {"notes": ["At their nearest, the two edges' k-points lie 0.23 Å⁻¹ apart.", "Both edges belong to the majority spin.", "The remaining notes are on the crystal's structure and ground state.", "The magnetic order is undecided, since the lowest states are too close to rank with confidence. The spins lie 8.3 Å or more apart and hardly couple, so they would be paramagnetic at all but the lowest temperatures.", "The gap depends on the order: in r²SCAN+U and on the same k-points, another state, with opposed spins and no net moment, has a gap that is 0.06 eV wider."]}, "run_times": {"this_property": ["HSE06 single point with band energies (34 atoms, 16 k-points, bands at 5 k-points, spin-polarised): 2.0 min on 16 vCPUs (AMD EPYC)."]}}